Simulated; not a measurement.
{"material": "amorphous SiO₂/largely crystalline HfO₂ with an oxide layer of 50% Ba and 50% Mg, at 10.9×10¹⁴ cations/cm²", "family": "thinner and thicker dipole layers between amorphous silica and largely crystalline hafnia", "design": {"dopant": "Ba", "codopant": "Mg", "share": 50, "cations": 12}, "added_cations_1e14_per_cm2": {"Ba": 5.44, "Mg": 5.44}, "method": "Learned potentials made this structure. NEP89 quenched the two films, and PET-MAD relaxed them, and then, with every mass set to 25 u, melted the middle of the stack at 5000 K, held it at 3200 K for 4.5 ps, cooled it to 1400 K in 9 ps and then to 100 K, and relaxed it. r²SCAN at 500 eV (PAW, Γ point, dipole correction) then relaxed it for up to 12 steps, towards 0.12 eV/Å. Atoms tagged 0 stayed where the potentials put them, and those tagged 2 moved as one body. The undoped stacks' and crystalline oxides' values were calculated beforehand in the DFT code, with the same PAW files. A threshold shift is the vacuum step of a blank, which is the same stack with a layer of HfO₂, less this stack's. The blank's layer has as many cations as this one. What HSE06 adds to the blank is taken from a blank with eight. No cell was tested for whether bonds still join the silica to the hafnia.", "check_against_measurements": "At this dose the method failed its check. With La, Al and Y, mean shifts from the blank were 0.37 V off, where predicting no shift gives 0.29, though the three came out in the measured order. From the stack with no layer, which wasn't the check's zero, they were 0.20 V off. The measured values were interpolated or scaled from other doses, and the other elements and quantities are unchecked at this one. No measured shift was compared for Ba. Measured with Mg alone, in other stacks: −0.2 V (Ritzenthaler et al., ICICDT 2015) and −0.5 V (Sato et al., VLSI Symposium 2008), both at unknown doses.", "limits": "There is no silicon channel, gate metal or fixed charge, and the layer was put at the interface by hand. The potentials have no explicit long-range electrostatics. PET-MAD's energies favour large dipoles more than r²SCAN's do, so it probably exaggerates differences between layers. The slab's free faces can set its gap. The melt's height is fixed by an assumed volume for each oxide, which the added thickness mostly repeats.", "note": "This is one small glass. Its step scatters from glass to glass by 0.6 to 1.2 V, depending on the layer, so only the mean of many is a prediction. A state's shares are as the DFT code divides it among the atoms, and another division would give other shares.", "zero_of_the_shifts": "The blank only adds HfO₂ to HfO₂, which should shift nothing, yet its vacuum step lies 0.41 ± 0.05 V from that of the stack with no layer, for an unknown cause. So the zero of these shifts is unsure by about that much, and those from the blank were mostly more negative than the measured ones.", "threshold_shift_of_all_cells_V": {"mean": -1.386, "standard_error": 0.094, "cells": 127, "mean_from_the_stack_with_no_layer": -0.976}, "r2SCAN": {"vacuum_step_hafnia_less_silica_eV": 1.25, "slab_gap_eV": 2.989, "highest_filled_state_shares": {"Si": 0.0, "O": 0.95, "Hf": 0.05, "Ba": 0.0, "Mg": 0.0}, "lowest_empty_state_shares": {"Si": 0.23, "O": 0.69, "Hf": 0.0, "Ba": 0.07, "Mg": 0.01}, "threshold_shift_V": -3.012, "largest_force_left_eV_per_angstrom": 0.102, "dopants": {"Ba": {"effective_coordination_number": 4.5, "oxygen_bond_angstrom": 2.623, "share_of_its_oxygens_on_Si": 0.58, "share_of_its_oxygens_on_Hf": 0.42}, "Mg": {"effective_coordination_number": 4.25, "oxygen_bond_angstrom": 2.004, "share_of_its_oxygens_on_Si": 0.35, "share_of_its_oxygens_on_Hf": 0.65}}, "Si_O_Si_bridges": 41, "oxygens_on_one_Si": 14, "O_O_bonds": 0}, "structure_from_the_learned_potentials": {"cell_angstrom": [10.5, 10.5, 30.0], "elements": "Si O O Si O O O O O O O O O O Si O O O O Si O Si O Si O O O Si O O Si O Si Si O O O O O Si O O Si Si Si Si Si O O O O O O Si Si O O O Si Si Si Si O O O O O O Si Si O O O O Hf O O Hf Hf O O Hf O O O O O Hf Hf O O Hf Hf O O Hf O O O O O Hf O O O Hf Hf Hf O O Hf O O O Hf O O O O O O O O Hf O Hf Hf Hf Hf O O O O O O O O Hf Hf Hf Hf O O O Ba O Mg O Ba Ba Ba O O Ba O Mg Mg O Mg O O O Mg Ba Mg O O O", "tags": "100111110011010010000000101011011001100100010100000110010011110011111001221221222221111112221121211121212221121212221122112211212111221212221111111111111111111111111111", "positions_angstrom": [[4.853, 5.366, 9.876], [6.033, 1.217, 6.305], [3.886, 8.082, 8.621], [3.437, 5.0, 17.184], [6.373, 3.744, 12.66], [1.093, 6.586, 11.754], [8.086, 9.374, 10.246], [9.316, 2.51, 11.811], [4.447, 2.524, 8.031], [1.002, 2.716, 5.268], [0.636, 2.188, 13.631], [8.675, 2.858, 14.297], [8.086, 0.843, 7.991], [1.65, 7.937, 9.834], [3.244, 1.565, 8.561], [6.092, 9.52, 7.837], [0.903, 4.12, 12.024], [9.304, 9.105, 8.04], [6.905, 5.936, 6.033], [1.547, 9.244, 5.872], [5.449, 5.414, 8.284], [9.769, 4.477, 8.501], [0.288, 3.91, 7.4], [2.596, 6.413, 5.995], [4.958, 1.681, 11.915], [10.462, 9.365, 5.593], [9.606, 0.867, 9.918], [6.982, 0.121, 7.007], [4.759, 5.832, 16.682], [10.12, 3.331, 17.338], [2.14, 1.703, 5.883], [9.184, 5.693, 12.238], [3.241, 8.852, 13.192], [4.805, 9.402, 8.808], [7.857, 9.764, 5.939], [8.942, 3.311, 9.215], [5.7, 6.335, 10.791], [8.753, 5.523, 7.81], [1.642, 5.239, 5.397], [1.306, 3.705, 13.557], [5.622, 3.816, 6.132], [9.032, 7.354, 5.976], [8.516, 5.862, 6.246], [4.096, 0.549, 11.133], [4.952, 2.414, 6.481], [9.515, 1.91, 13.327], [9.152, 8.893, 6.404], [4.192, 6.049, 5.975], [2.104, 0.169, 5.331], [2.278, 7.878, 5.29], [9.487, 4.816, 5.385], [3.238, 5.774, 10.132], [9.284, 0.362, 13.558], [5.515, 5.344, 6.648], [2.284, 7.912, 8.372], [4.985, 9.879, 10.384], [2.138, 6.531, 7.55], [2.01, 1.713, 7.519], [8.724, 10.248, 9.095], [2.431, 6.948, 10.921], [0.052, 5.353, 11.475], [8.719, 2.197, 10.366], [3.814, 0.082, 8.399], [1.738, 9.137, 7.475], [10.364, 5.306, 9.81], [2.884, 3.594, 13.689], [5.028, 3.818, 10.356], [7.104, 2.131, 10.541], [5.929, 2.926, 11.382], [0.465, 4.179, 5.81], [3.65, 2.209, 5.533], [3.317, 10.389, 12.41], [7.305, 10.131, 24.666], [2.057, 3.12, 24.683], [7.567, 8.315, 20.582], [2.058, 10.124, 24.671], [4.501, 6.616, 24.732], [2.361, 8.393, 20.594], [5.93, 3.12, 23.192], [9.745, 3.123, 24.729], [7.305, 3.127, 24.659], [0.685, 10.125, 23.199], [9.746, 6.627, 24.723], [9.518, 10.39, 17.466], [1.02, 8.395, 19.018], [8.939, 8.38, 19.043], [3.454, 3.19, 20.685], [0.475, 4.944, 16.765], [5.088, 3.146, 19.387], [2.057, 6.627, 24.682], [4.501, 3.114, 24.727], [0.687, 3.126, 23.208], [2.217, 4.859, 20.584], [5.528, 3.151, 17.406], [10.07, 4.874, 22.914], [4.964, 10.146, 19.313], [2.094, 8.372, 22.719], [3.442, 10.194, 20.698], [6.18, 9.976, 21.044], [3.74, 1.461, 18.849], [7.342, 8.374, 22.714], [10.168, 6.748, 19.305], [10.068, 8.376, 22.908], [0.931, 6.667, 21.034], [2.096, 4.877, 22.726], [8.6, 8.375, 24.296], [3.349, 1.367, 24.304], [7.588, 1.497, 20.672], [3.447, 6.564, 20.803], [7.343, 4.882, 22.71], [2.284, 1.43, 20.534], [4.5, 10.117, 24.73], [6.116, 6.813, 21.094], [9.746, 10.125, 24.722], [8.596, 1.375, 24.293], [7.34, 1.375, 22.708], [0.859, 1.3, 19.089], [0.824, 4.961, 19.031], [10.069, 1.378, 22.909], [4.814, 1.368, 22.908], [0.973, 10.072, 21.073], [0.42, 4.632, 14.633], [4.819, 4.871, 22.917], [3.349, 8.366, 24.305], [6.198, 3.127, 21.099], [4.992, 6.653, 19.469], [8.597, 4.874, 24.296], [10.23, 10.035, 19.269], [5.931, 10.12, 23.197], [0.972, 3.149, 21.058], [2.924, 3.537, 16.713], [8.643, 6.422, 20.516], [2.093, 1.379, 22.72], [4.817, 8.368, 22.914], [3.66, 4.95, 18.853], [7.307, 6.626, 24.675], [5.291, 1.992, 14.945], [0.688, 6.625, 23.205], [5.936, 6.621, 23.202], [3.352, 4.868, 24.31], [4.344, 1.629, 16.668], [6.279, 8.316, 18.978], [3.77, 8.337, 19.002], [5.078, 10.282, 17.234], [7.896, 6.932, 10.102], [6.271, 5.023, 19.082], [3.684, 1.753, 13.87], [2.926, 0.84, 15.518], [0.515, 1.344, 16.194], [0.056, 9.434, 12.082], [7.582, 9.075, 16.817], [7.15, 4.957, 15.157], [8.647, 3.048, 20.155], [4.935, 5.773, 13.797], [9.72, 6.314, 17.32], [10.373, 3.096, 19.294], [8.818, 4.823, 14.063], [3.058, 1.468, 10.194], [6.764, 3.081, 14.489], [8.717, 10.324, 20.57], [1.782, 8.849, 13.831], [3.365, 7.788, 11.905], [7.56, 4.757, 20.696], [2.992, 8.624, 16.412], [6.449, 4.817, 17.013], [6.261, 1.335, 19.224], [4.41, 8.434, 14.182], [2.215, 6.03, 16.831]]}, "structure_after_r2SCAN": {"cell_angstrom": [10.5, 10.5, 30.0], "elements": "Si O O Si O O O O O O O O O O Si O O O O Si O Si O Si O O O Si O O Si O Si Si O O O O O Si O O Si Si Si Si Si O O O O O O Si Si O O O Si Si Si Si O O O O O O Si Si O O O O Hf O O Hf Hf O O Hf O O O O O Hf Hf O O Hf Hf O O Hf O O O O O Hf O O O Hf Hf Hf O O Hf O O O Hf O O O O O O O O Hf O Hf Hf Hf Hf O O O O O O O O Hf Hf Hf Hf O O O Ba O Mg O Ba Ba Ba O O Ba O Mg Mg O Mg O O O Mg Ba Mg O O O", "tags": "100111110011010010000000101011011001100100010100000110010011110011111001221221222221111112221121211121212221121212221122112211212111221212221111111111111111111111111111", "positions_angstrom": [[4.936, 5.35, 9.888], [6.033, 1.217, 6.305], [3.886, 8.082, 8.621], [3.941, 5.232, 17.022], [6.574, 3.744, 12.587], [1.223, 6.54, 11.762], [8.073, 9.398, 10.24], [9.426, 2.53, 11.772], [4.447, 2.524, 8.031], [1.002, 2.716, 5.268], [0.868, 2.14, 13.446], [8.995, 2.866, 14.297], [8.086, 0.843, 7.991], [1.674, 7.907, 9.838], [3.244, 1.565, 8.561], [6.092, 9.52, 7.837], [1.11, 4.059, 11.835], [9.304, 9.105, 8.04], [6.905, 5.936, 6.033], [1.547, 9.244, 5.872], [5.449, 5.414, 8.284], [9.769, 4.477, 8.501], [0.288, 3.91, 7.4], [2.596, 6.413, 5.995], [5.053, 1.681, 11.869], [10.462, 9.365, 5.593], [9.668, 0.855, 9.869], [6.982, 0.121, 7.007], [5.271, 6.006, 16.469], [10.543, 3.654, 17.23], [2.14, 1.703, 5.883], [9.356, 5.617, 12.194], [3.41, 8.855, 13.147], [4.805, 9.402, 8.808], [7.857, 9.764, 5.939], [8.966, 3.307, 9.21], [5.794, 6.328, 10.783], [8.753, 5.523, 7.81], [1.642, 5.239, 5.397], [1.575, 3.65, 13.362], [5.622, 3.816, 6.132], [9.032, 7.354, 5.976], [8.516, 5.862, 6.246], [4.152, 0.572, 11.113], [4.952, 2.414, 6.481], [9.725, 1.898, 13.266], [9.152, 8.893, 6.404], [4.192, 6.049, 5.975], [2.104, 0.169, 5.331], [2.278, 7.878, 5.29], [9.487, 4.816, 5.385], [3.33, 5.762, 10.12], [9.434, 0.352, 13.435], [5.515, 5.344, 6.648], [2.284, 7.912, 8.372], [5.025, 9.899, 10.358], [2.138, 6.531, 7.55], [2.01, 1.713, 7.519], [8.732, 10.253, 9.096], [2.529, 6.936, 10.909], [0.209, 5.302, 11.409], [8.795, 2.178, 10.361], [3.814, 0.082, 8.399], [1.738, 9.137, 7.475], [10.443, 5.312, 9.752], [3.147, 3.524, 13.478], [5.151, 3.804, 10.332], [7.187, 2.068, 10.514], [6.052, 2.91, 11.362], [0.465, 4.179, 5.81], [3.65, 2.209, 5.533], [3.385, 10.395, 12.373], [7.907, 10.409, 24.496], [2.66, 3.398, 24.513], [8.153, 8.58, 20.42], [2.66, 10.403, 24.501], [5.103, 6.895, 24.562], [2.944, 8.657, 20.44], [6.532, 3.398, 23.022], [10.347, 3.402, 24.559], [7.907, 3.406, 24.489], [1.287, 10.404, 23.03], [10.349, 6.906, 24.553], [10.109, 10.652, 17.305], [1.621, 8.674, 18.829], [9.538, 8.664, 18.898], [4.038, 3.467, 20.498], [0.991, 5.196, 16.624], [5.66, 3.383, 19.218], [2.659, 6.906, 24.512], [5.103, 3.393, 24.557], [1.289, 3.405, 23.038], [2.792, 5.133, 20.417], [6.029, 3.34, 17.192], [10.672, 5.153, 22.744], [5.547, 10.392, 19.185], [2.696, 8.651, 22.55], [4.028, 10.459, 20.55], [6.777, 10.24, 20.866], [4.297, 1.697, 18.706], [7.944, 8.653, 22.545], [10.752, 7.028, 19.124], [10.67, 8.654, 22.738], [1.513, 6.945, 20.839], [2.699, 5.156, 22.557], [9.202, 8.654, 24.127], [3.951, 1.646, 24.135], [8.162, 1.775, 20.509], [4.041, 6.819, 20.662], [7.945, 5.161, 22.54], [2.859, 1.701, 20.373], [5.102, 10.396, 24.56], [6.722, 7.07, 20.918], [10.348, 10.404, 24.552], [9.198, 1.653, 24.124], [7.942, 1.654, 22.538], [1.431, 1.589, 18.918], [1.405, 5.245, 18.816], [10.671, 1.657, 22.74], [5.416, 1.647, 22.738], [1.561, 10.344, 20.891], [0.797, 4.629, 14.467], [5.421, 5.15, 22.747], [3.951, 8.645, 24.135], [6.766, 3.4, 20.919], [5.57, 6.912, 19.331], [9.199, 5.153, 24.127], [10.824, 10.312, 19.12], [6.533, 10.399, 23.027], [1.562, 3.438, 20.874], [3.39, 3.768, 16.582], [9.224, 6.67, 20.302], [2.695, 1.658, 22.55], [5.419, 8.647, 22.744], [4.196, 5.241, 18.673], [7.909, 6.905, 24.506], [5.659, 2.048, 14.779], [1.29, 6.904, 23.035], [6.538, 6.9, 23.032], [3.954, 5.147, 24.14], [4.807, 1.797, 16.565], [6.866, 8.563, 18.813], [4.356, 8.586, 18.872], [5.621, 10.506, 17.097], [8.015, 6.95, 10.23], [6.814, 5.253, 18.891], [4.016, 1.772, 13.806], [3.335, 0.944, 15.487], [1.0, 1.695, 16.12], [0.367, 9.497, 12.083], [8.168, 9.378, 16.68], [7.545, 5.082, 14.999], [9.223, 3.32, 20.016], [5.219, 5.833, 13.777], [10.284, 6.622, 17.106], [10.933, 3.386, 19.162], [9.227, 4.836, 14.067], [3.086, 1.482, 10.191], [7.092, 3.196, 14.439], [9.298, 10.62, 20.386], [1.983, 8.812, 13.844], [3.465, 7.836, 11.817], [8.138, 5.021, 20.53], [3.405, 8.857, 16.403], [6.948, 5.015, 16.869], [6.83, 1.601, 19.05], [4.659, 8.478, 14.034], [2.747, 6.263, 16.579]]}, "run_times": ["melt and quench of 2 cells with the learned potential PET-MAD, 64 runs (168 atoms): 2,081 to 5,093 s each on 4 vCPUs (AMD EPYC, Intel Xeon).", "r²SCAN relaxation, 127 runs (168 atoms): 87 to 958 s each on 16 vCPUs (AMD EPYC, Intel Xeon).", "HSE06 single point, 4 runs (168 atoms): 447 to 773 s each on 16 vCPUs (AMD EPYC, Intel Xeon)."]}